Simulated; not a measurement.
{"formula": "LiIrF5", "space_group": "C2/c", "property": "a calculation that gave no result", "of": {"calculation": "magnetocrystalline anisotropy", "settings": {"functional": "r2SCAN", "self-consistent": false}}, "method": {"name": "magnetocrystalline anisotropy, for the crystal as relaxed in r²SCAN", "program": "dft"}, "notes": ["The remaining notes are on the crystal's structure and ground state.", "The magnetic orders were compared without spin–orbit coupling, which is strong on Ir, and can change which is lowest.", "r²SCAN can choose the wrong magnetic order, or give one to a crystal that really has none."], "caution": "The crystal's structure or ground state is in some doubt; see the notes after the results.", "structure": {"cell": {"a": 8.262, "b": 6.572, "c": 7.43, "beta": 116.47}, "sites": [["Li", "4e", 0, 0.4688, 0.25], ["Ir", "4a", 0, 0, 0], ["F", "4e", 0, 0.8871, 0.25], ["F", "8f", 0.0354, 0.2809, 0.4574], ["F", "8f", 0.2449, 0.4556, 0.8582]], "relaxed_in": "r²SCAN", "starting_structure": "a calculated one from the Alexandria database"}, "ground_state": {"method": "r²SCAN", "program": "dft", "energy_above_hull_meV_per_atom": 18, "magnetic_order": "antiferromagnetic"}, "notes_on_the_results": {"notes": ["The anisotropy is not settled, since second variation couldn't be solved, and self-consistent runs alone aren't made for an order of so low a symmetry. The finest k-mesh has 40 points, with a smearing of 0.05 eV.", "The remaining notes are on the crystal's structure and ground state.", "Without a U, the gap in r²SCAN of a compound with moments on an open d shell can be several times too narrow."]}, "run_times": {"this_calculation": ["r²SCAN single point with force-theorem magnetic anisotropy, stopped by an error (28 atoms, 40 k-points, spin-polarised): 27 s on 16 vCPUs (AMD EPYC).", "r²SCAN single point (28 atoms, 40 k-points, spin-polarised): 29 s on 16 vCPUs (Intel Xeon).", "pymatgen, Ewald sums of magnetic dipoles: 1 s on 4 vCPUs (AMD EPYC).", "Together these used 15 vCPU-minutes."]}}